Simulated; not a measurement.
{"formula": "Ni2CoAl", "space_group": "I4/mmm", "property": "Bader charges", "method": {"name": "r²SCAN, with Bader's analysis of the density", "program": "our DFT code", "known_error": "In our tests on over 100 crystals, our DFT code's and VASP's mean charges of an element differed by 0.01 e in the median, and by about 0.3 e at most, in perchlorates, where our DFT code's match a calculation with all the electrons."}, "notes": ["A Bader charge is not an oxidation state: in a salt it's usually smaller, and in an alloy it also counts how the atoms share the space.", "Our own script averages the atoms' charges, and gives any maximum of the density on a bond between two like atoms of a non-metal or metalloid to those atoms.", "Electrons between the atoms, as in an electride, count as an atom's unless the density has a maximum there.", "The remaining notes are on the crystal's structure and ground state.", "r²SCAN puts the magnetic metals Cr, Fe and Co too low in energy beside many of their compounds, so one that has been made can seem unstable, most of all where that element is among its competing phases.", "r²SCAN can give a metal moments that are too large, or that the real one lacks, and can choose the wrong order."], "values": {"mean_charges_e": {"Ni": -0.79, "Co": -0.42, "Al": 2.0}, "mean_basin_volumes_Å3": {"Ni": 13.4, "Co": 12.7, "Al": 5.2}}, "structure": {"cell": {"a": 3.589, "c": 6.927}, "sites": [["Ni", "4d", 0, 0.5, 0.25], ["Co", "2a", 0, 0, 0], ["Al", "2b", 0, 0, 0.5]], "relaxed_in": "r²SCAN", "starting_structure": "a calculated one from the Alexandria database"}, "ground_state": {"method": "r²SCAN", "program": "our DFT code", "energy_above_hull_meV_per_atom": 80, "magnetic_order": "ferromagnetic"}, "run_times": {"this_property": ["Our DFT code, r²SCAN single point with Bader charges (4 atoms, 4,800 k-points, spin-polarised): 2.1 min on 4 vCPUs (Intel Xeon)."]}}